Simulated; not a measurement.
{"guest": "Ta", "face": "hexagonal MoSi₂(10-11)", "about": "Ta in place of Si, from the face inwards. That bears on whether it gathers at the face of a growing film of MoSi2, or is buried in it. The face was cut from the crystal with a = 4.61, c = 6.60 Å, with Si outermost.", "method": "Plane-wave PAW DFT in VASP 6.6.1, with its usual datasets at 450 eV. rev-vdW-DF2 made the structures, from the proposals of the learned potential PET-MAD. RPBE, BEEF-vdW and r²SCAN+rVV10 are single points on those, with all lengths scaled to each one's own lattice. The face is an ideal one, in a small cell with no other defect, and energies are electronic unless they say otherwise. The slab is Mo18Si40, 10.2 Å thick with its lowest 18 atoms held, in a cell of 0.71 nm² by 23.8 Å. Its k-mesh is 3×3 for structures and 4×4 shifted for energies, which are extrapolated from a Gaussian smearing of 0.2 eV, and have a dipole correction. The slab's runs have no spin, and each state was tested for a magnet from one start in rev-vdW-DF2. Against rev-vdW-DF2's, lengths are +0.5% in RPBE, +0.0% in BEEF-vdW, -0.5% in r²SCAN+rVV10. The guest is counted from solid Ta, and the atom that it replaces from solid Si, which needn't be in equilibrium with this compound.", "search": "One Si atom was replaced in each of 4 of its planes. At each site, PET-MAD relaxed 32 starts up to 1.5 Å off the site, and DFT the lowest one or two that stayed within 2.4 Å of it and left the other atoms on theirs. Any structure in which whole planes of the film had slid was set aside, even if lower, since these values are for the unfaulted film. The guest may be lower between the atoms, on top of the face, or where a neighbour has filled the site, none of which is sought here, and nor is any barrier.", "known_errors": ["Our check against measurements, mostly quoted ones, had only lone atoms in pure metals, with no halogen and only two on a lattice site. It added the interstitials' zero-point energies. For the deepest H's energy against the enthalpy of solution in the bulk, in 14 cases (H), rev-vdW-DF2 was off by a mean 0.11 eV (24% of their mean size), and by 21% in the changes between them, which met our mark. The first figure is 42% in RPBE, 52% in BEEF-vdW and 23% in r²SCAN+rVV10. For the face's state against the deepest, beside the enthalpy of segregation, in 15 cases (C, S, Si and H), rev-vdW-DF2 was off by a mean 0.29 eV (23% of their mean size), and by 56% in the changes between them, which missed our mark. The first figure is 25% in RPBE, 25% in BEEF-vdW and 30% in r²SCAN+rVV10. Those on a lattice site were off by 0.70 eV (50%) and 0.75 eV (79%), against measurements that we had marked beforehand as weak.", "In random samples, the differences between a case's states and tops moved by a mean 0.01 eV (1% of their mean size) and at most 0.10 eV, in 174 cases, with two more k-points each way in rev-vdW-DF2. Lone atoms' formation energies then moved by a mean 0.01 eV (1% of their mean size) and at most 0.14 eV, in 171 cases. The Bader charges' grid wasn't tested.", "Our DFT code, a second code with its own datasets, differed on the energies between states and tops by a mean 0.02 eV (1% of their mean size) and at most 0.14 eV, in 122 cases, and in r²SCAN+rVV10 by a mean 0.02 eV (1% of their mean size) and at most 0.15 eV, in 122 cases. It didn't repeat the formation energies.", "On lattice sites, a larger slab moved those differences in rev-vdW-DF2 by a mean 0.11 eV (13% of their mean size) and at most 0.53 eV, in 18 cases, and the formation energies by a mean 0.09 eV (5% of their mean size) and at most 0.59 eV, in 20 cases.", "Between the atoms, a larger slab moved those differences in rev-vdW-DF2 by a mean 0.08 eV (4% of their mean size) and at most 0.37 eV, in 9 cases, and the formation energies by a mean 0.05 eV (4% of their mean size) and at most 0.20 eV, in 9 cases.", "With three times the starts, on the same potential, 1 of 119 states and 1 of 15 tops were new or over 0.05 eV lower."], "sites": [{"site_under_the_outermost_atoms_Å": 0.0, "the_guest_lies": "in the site", "formation_energy_eV": {"rev-vdW-DF2": 1.19, "RPBE": 1.09, "BEEF-vdW": 1.13, "r²SCAN+rVV10": 1.08, "range": "0.11 eV, 10% of their mean size", "signs": "agree"}, "energy_over_that_at_4.5_Å_eV": {"rev-vdW-DF2": -0.5, "RPBE": -0.61, "BEEF-vdW": -0.61, "r²SCAN+rVV10": -0.69, "range": "0.19 eV, 32% of their mean size", "signs": "agree"}, "in_rev-vdW-DF2": {"move_off_the_site_Å": 0.07, "height_over_the_clean_face's_outermost_atoms_Å": 0.01, "nearest_neighbours_Å": {"Si": [2.63, 2.66, 3.02, 3.07, 3.12], "Mo": [2.64, 2.65, 2.74]}, "bader_charge_e": 0.7, "largest_move_of_a_film_atom_Å": 0.23, "it_and_its_neighbours_Å": "Ta 0.00 0.00 0.01; Si -2.52 -0.76 0.07; Mo 1.24 -1.97 -1.22; Mo -1.19 -0.31 -2.33; Si 1.33 0.46 -2.25; Mo -0.06 2.44 -1.23; Si -1.19 -2.65 -0.80; Si 3.02 -0.26 -0.46; Si -2.43 1.70 -0.95"}}, {"site_under_the_outermost_atoms_Å": 0.6, "the_guest_lies": "in the site", "formation_energy_eV": {"rev-vdW-DF2": 1.08, "RPBE": 0.98, "BEEF-vdW": 1.01, "r²SCAN+rVV10": 1.0, "range": "0.10 eV, 10% of their mean size", "signs": "agree"}, "energy_over_that_at_4.5_Å_eV": {"rev-vdW-DF2": -0.61, "RPBE": -0.72, "BEEF-vdW": -0.73, "r²SCAN+rVV10": -0.77, "range": "0.16 eV, 23% of their mean size", "signs": "agree"}, "in_rev-vdW-DF2": {"move_off_the_site_Å": 0.32, "height_over_the_clean_face's_outermost_atoms_Å": -0.27, "nearest_neighbours_Å": {"Si": [2.66, 2.7, 2.77, 3.09, 3.12], "Mo": [2.73, 2.78, 2.79]}, "bader_charge_e": 0.74, "largest_move_of_a_film_atom_Å": 0.13, "it_and_its_neighbours_Å": "Ta 0.00 0.00 -0.27; Si 2.60 -0.45 0.09; Si -1.78 0.60 -2.21; Mo -1.83 -1.79 -1.21; Si 1.29 0.35 -2.69; Mo 0.00 2.36 -1.75; Mo 1.32 -2.04 -1.65; Si -3.07 0.18 0.01; Si 2.43 1.84 -0.91"}}, {"site_under_the_outermost_atoms_Å": 2.7, "the_guest_lies": "in the site", "formation_energy_eV": {"rev-vdW-DF2": 1.25, "RPBE": 1.26, "BEEF-vdW": 1.29, "r²SCAN+rVV10": 1.29, "range": "0.04 eV, 3% of their mean size", "signs": "agree"}, "energy_over_that_at_4.5_Å_eV": {"rev-vdW-DF2": -0.44, "RPBE": -0.44, "BEEF-vdW": -0.45, "r²SCAN+rVV10": -0.47, "range": "0.03 eV, 7% of their mean size", "signs": "agree"}, "in_rev-vdW-DF2": {"move_off_the_site_Å": 0.09, "height_over_the_clean_face's_outermost_atoms_Å": -2.69, "nearest_neighbours_Å": {"Mo": [2.63, 2.64, 2.72, 2.73, 2.78], "Si": [2.68, 2.7, 2.73, 2.74, 2.77, 2.98, 3.1, 3.13]}, "bader_charge_e": 0.82, "largest_move_of_a_film_atom_Å": 0.21, "it_and_its_neighbours_Å": "Ta 0.00 0.00 -2.69; Mo 2.55 -0.55 -2.32; Mo -1.33 1.99 -1.58; Si -1.86 -1.81 -3.36; Si -0.02 2.35 -4.02; Mo -0.03 -2.52 -1.67; Mo -1.85 0.61 -4.61; Si 1.20 1.58 -0.81; Si -1.44 -0.53 -0.42; Si 1.31 -2.08 -3.97; Mo 1.32 0.33 -5.12; Si 1.12 -0.80 -0.06; Si -3.06 0.19 -2.20; Si 2.42 1.86 -3.37"}}, {"site_under_the_outermost_atoms_Å": 4.5, "the_guest_lies": "in the site", "formation_energy_eV": {"rev-vdW-DF2": 1.69, "RPBE": 1.7, "BEEF-vdW": 1.74, "r²SCAN+rVV10": 1.77, "range": "0.08 eV, 5% of their mean size", "signs": "agree"}, "in_rev-vdW-DF2": {"move_off_the_site_Å": 0.08, "height_over_the_clean_face's_outermost_atoms_Å": -4.51, "nearest_neighbours_Å": {"Mo": [2.64, 2.66, 2.67, 2.68, 2.71], "Si": [2.67, 2.68, 2.69, 2.72, 2.73, 3.14, 3.15, 3.22]}, "bader_charge_e": 0.84, "largest_move_of_a_film_atom_Å": 0.14, "it_and_its_neighbours_Å": "Ta 0.00 0.00 -4.51; Mo 2.53 0.73 -4.51; Mo -0.01 2.39 -5.67; Si -1.18 -1.61 -6.28; Mo -1.41 -0.45 -2.29; Mo -2.55 0.45 -5.17; Si 1.09 0.30 -2.08; Si -1.41 2.00 -3.38; Mo 1.31 -2.07 -5.68; Si -0.07 -2.46 -3.36; Si 1.34 0.40 -6.86; Si 2.38 -1.66 -3.33; Si 1.09 2.71 -3.33; Si -1.12 0.84 -7.41"}}], "run_times": ["rev-vdW-DF2 single points on a crystal at several volumes in VASP, 3 runs (1 to 9 atoms): 395 to 502 s each on 16 vCPUs (AMD EPYC, Intel Xeon).", "RPBE single points on a crystal at several volumes in VASP, 3 runs (1 to 9 atoms): 23 to 166 s each on 16 vCPUs (AMD EPYC, Intel Xeon).", "BEEF-vdW single points on a crystal at several volumes in VASP, 3 runs (1 to 9 atoms): 386 to 733 s each on 16 vCPUs (AMD EPYC).", "r²SCAN+rVV10 single points on a crystal at several volumes in VASP, 3 runs (1 to 9 atoms): 97 to 584 s each on 16 vCPUs (AMD EPYC).", "a search with the learned potential PET-MAD, 5 runs (58 atoms): 33 to 55 s each on 16 vCPUs (AMD EPYC, Intel Xeon).", "rev-vdW-DF2 relaxation of a slab in VASP, with the learned potential PET-MAD choosing the steps, 6 runs (58 atoms): 481 to 828 s each on 16 vCPUs (AMD EPYC, Intel Xeon).", "rev-vdW-DF2 single point on a slab in VASP, with Bader's charges by critic2, 5 runs (58 atoms): 352 to 663 s each on 16 vCPUs (AMD EPYC, Intel Xeon).", "RPBE, BEEF-vdW and r²SCAN+rVV10 single points on a slab in VASP, 5 runs (58 atoms): 1,470 to 1,856 s each on 16 vCPUs (AMD EPYC).", "rev-vdW-DF2 test for spin in VASP, 5 runs (58 atoms): 681 to 1,220 s each on 16 vCPUs (AMD EPYC, Intel Xeon)."]}